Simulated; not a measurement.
{"property": "XPS core-level shifts at a defect", "host": "wurtzite GaN", "formula": "GaN", "space_group": "P6_3mc", "defect": "Sc on a site of Ga next to an interstitial H", "symbol": "Sc_Ga–H_i(-1)", "charge": -1, "series": ["Core-level shifts of Sc in wurtzite GaN", "Core-level shifts of the host's atoms around a guest on a site of Ga next to an interstitial H in wurtzite GaN"], "method": "Every value is calculated by DFT, and not measured, in the plane-wave PAW program VASP 6.6.1. The cell has 156 sites, on a lattice from r²SCAN in our DFT code, with one mean-value k-point, a cutoff of 410 eV, a finer grid for the density than usual and the PAW files Ga_d_GW, H, N and Sc_sv. The start is the lowest state of this charge in an earlier search of many sites, shapes and spins, in r²SCAN and HSE06. Its relaxation is in the meta-GGA r²SCAN, as a closed shell. That state's bonds, charges and core levels are used to choose at most three atoms, within 5.5 Å of the defect. On that structure, r²SCAN, the screened hybrid HSE06 and the GGA PBEsol give each one's binding energy as the difference of two total energies (ΔSCF), without and with a whole core hole. Its electron leaves the cell, the valence electrons relax, and the atoms and the other core electrons are held. The hole has no spin, and there is no spin–orbit coupling. Such an energy holds a constant of the PAW file, so only its shift is given, from a reference in the same supercell. Our own code aligns each cell with the perfect one by its far atoms' core levels, and takes out the potential of a charged defect's images, as Kumagai and Oba's point charges (Phys. Rev. B 89, 195205) in the crystal's calculated static permittivity. Bader charges are from critic2, with the smooth valence density summed in the whole density's basins, so they can differ from all-electron ones. The warm-ups start from neutral atoms' density, which in a charged cell draws a harmless warning from VASP's mixer (BRMIX).", "definitions": "A positive shift is to a higher binding energy. It's that between two peaks of one sample, with one Fermi level, in the limit of few defects. A defect that moves the Fermi level also moves all the peaks together, which isn't counted. A charged defect's own potential is counted, with no screening by free carriers or by a nearby defect of the other sign. The initial-state part is from the Kohn–Sham core level in the ground state, and the screening part is the rest, which is negative where the electrons screen the hole better than at the reference. The final state is the one that an SCF with a closed shell reached, and there are no satellites, widths or intensities. Few atoms lie beside a dilute defect, so a shift doesn't show that its peak could be seen. A small v is a vacancy.", "lab_check": "This method missed its lab check, whose mark was a mean miss of 25%. On 36 shifts of a host's atom with one or two known bonds changed, r²SCAN's mean miss was 0.63 eV, or 56% of the measured shifts' mean size (59% in HSE06 and 52% in PBEsol). Of the 34 that were measured at 0.3 eV or more, it gave 33 the right sign and 1 almost no shift, but it gave the smaller shift of Si–H in silicon the wrong sign. All are lines of O, C, Si, Ge or As, so no metal's line was checked, and none was measured at a lone defect in a bulk crystal. They are of the same bond at a surface, at an interface or in a film, where its strain, screening and charge differ. Our shift was too large in 13 of the 14 where our defect was charged (mostly O–H), and too small in 15 of the 22 where it was neutral. On 6 shifts between two forms of a guest, mostly in heavily doped or implanted samples, r²SCAN's mean miss was 2.55 eV (89%), with every sign right. Most of that miss is from two shifts in SiO₂ between forms of opposite charge, which it made about 2.5 times too large.", "known_error": "In our tests in r²SCAN, a cell about twice as large moved 35 shifts at 16 charged defects by a mean 0.02 eV (1.5% of their mean size) and at most 0.08, and 12 shifts at 6 neutral ones by a mean 0.04 eV (6%) and at most 0.15, at a deep defect in silicon. A cutoff of 600 eV with harder PAW files for the light elements moved 20 shifts by a mean 0.01 eV (0.7%). Like atoms' core levels in the perfect cells differ by up to 0.04 eV, and mostly by under 0.01, so a shift of under 0.1 eV means little. Searching 61 defects again, with three times the random moves, found a lower state at 7 of their 183 stable charges (4%).", "notes": ["H has no core level."], "lines": [{"line": "Sc 2p", "atom": "Sc1", "which": "the defect's own Sc", "neighbours_in_r²SCAN": "1 H at 1.86 Å and 4 N at 2.08 to 2.14 Å", "Bader_charge_in_r²SCAN_e": 1.86, "against": "the line of Sc_Ga(0) in the same crystal", "shift_eV": {"r²SCAN": -0.74, "HSE06": -0.8, "PBEsol": -0.72}, "agreement_between_methods": "The three methods agree on the sign. They span 0.08 eV, or 11% of their mean size.", "parts_in_r²SCAN_eV": {"initial_state": -0.69, "screening": -0.05}, "alignment_and_images_included_in_r²SCAN_eV": -0.32, "reference_sites_in_r²SCAN": [{"neighbours": "4 N at 2.06 to 2.07 Å", "Bader_charge_e": 1.87}]}, {"line": "N 1s", "atom": "N5", "which": "the N whose bonds the defect changes most, or one of several such, which is on or near a site of its own, 2.1 Å from the nearest part of the defect", "neighbours_in_r²SCAN": "3 Ga at 1.90 to 1.95 Å and 1 Sc at 2.08 Å", "Bader_charge_in_r²SCAN_e": -1.67, "against": "the line of N in the perfect crystal", "shift_eV": {"r²SCAN": -1.09, "HSE06": -1.11, "PBEsol": -1.06}, "agreement_between_methods": "The three methods agree on the sign. They span 0.05 eV, or 5% of their mean size.", "parts_in_r²SCAN_eV": {"initial_state": -1.14, "screening": 0.05}, "alignment_and_images_included_in_r²SCAN_eV": -0.3, "reference_sites_in_r²SCAN": [{"neighbours": "4 Ga at 1.95 Å", "Bader_charge_e": -1.61}]}, {"line": "Ga 2p", "atom": "Ga3", "which": "of the Ga at and around the defect, the one with the largest initial-state shift, which is on or near a site of its own, 1.9 Å from the nearest part of the defect", "neighbours_in_r²SCAN": "1 H at 1.85 Å and 4 N at 1.95 to 2.02 Å", "Bader_charge_in_r²SCAN_e": 1.63, "against": "the line of Ga in the perfect crystal", "shift_eV": {"r²SCAN": -0.71, "HSE06": -0.71, "PBEsol": -0.7}, "agreement_between_methods": "The three methods agree on the sign. They span 0.01 eV, or 1% of their mean size.", "parts_in_r²SCAN_eV": {"initial_state": -0.68, "screening": -0.03}, "alignment_and_images_included_in_r²SCAN_eV": -0.3, "reference_sites_in_r²SCAN": [{"neighbours": "4 N at 1.95 Å", "Bader_charge_e": 1.61}]}], "structure_in_r²SCAN": {"shape": "One Sc lies on a 4-fold site of Ga, with 1 H at 1.86 Å and 4 N at 2.08 to 2.14 Å. One H lies between the sites, with 2 Ga at 1.85 to 1.86 Å and 1 Sc at 1.86 Å. Those two atoms are 1.86 Å apart.", "largest_force_eV_per_Å": 0.03, "triplet_above_the_closed_shell_at_this_structure_and_k_point_eV": 2.67, "nearest_and_most_shifted_atoms": {"columns": "atom, x, y and z (Å from the defect's middle), Bader charge (e), and initial-state shift (eV; Ga 2p, N 1s and Sc 2p) from its own site in the perfect crystal, or for one of the defect's own atoms from its reference", "rows": ["Sc1 -0.747 -0.431 -0.342 +1.86 -0.69", "H2 0.748 0.431 0.342 -0.58 –", "Ga3 0.754 2.173 -0.291 +1.63 -0.68", "Ga4 2.261 -0.437 -0.292 +1.63 -0.67", "N5 -0.907 1.514 -1.066 -1.67 -1.14", "N6 0.858 -1.542 -1.067 -1.66 -1.14", "N7 -0.883 -0.506 1.761 -1.65 -0.90", "N8 -2.521 -1.449 -0.987 -1.68 -0.91", "N9 2.381 -0.510 1.687 -1.60 -0.51", "N10 0.750 2.320 1.687 -1.60 -0.51", "N11 2.413 1.391 -1.025 -1.61 -0.73", "Ga12 2.330 1.346 2.274 +1.61 -0.32", "Ga13 0.752 -1.396 2.289 +1.61 -0.34", "Ga14 -0.834 1.355 2.291 +1.61 -0.34", "Ga15 -0.855 1.391 -2.964 +1.61 -0.42", "Ga16 0.776 -1.435 -2.965 +1.61 -0.41"]}, "references": {"Sc_Ga(0)": "One Sc lies on a 4-fold site of Ga, with 4 N at 2.06 to 2.07 Å."}, "primitive_cell_Å": ["3.1839 0.0000 0.0000", "-1.5920 2.7574 0.0000", "0.0000 0.0000 5.1846"], "supercell_matrix": [[3, -1, 1], [-2, -3, 2], [1, -2, -2]], "nearest_image_Å": 12.6}, "run_times": ["r²SCAN relaxation in VASP, with core levels and a triplet's single point, 2 runs (156 to 157 atoms): 599 to 1,407 s each on 16 vCPUs (AMD EPYC, Intel Xeon).", "r²SCAN relaxation of the perfect cell in VASP, with core levels (156 atoms): 701 s on 16 vCPUs (AMD EPYC).", "r²SCAN single point in VASP, and its Bader charges in critic2, 3 runs (156 to 157 atoms): 527 to 652 s each on 16 vCPUs (AMD EPYC, Intel Xeon).", "r²SCAN single points without a core hole and with each, in VASP, from a semilocal warm-up, 4 runs (156 to 157 atoms): 970 to 3,024 s each on 16 vCPUs (AMD EPYC, Intel Xeon).", "HSE06 single point without a core hole, in VASP, from a semilocal warm-up, 3 runs (156 to 157 atoms): 2,505 to 3,052 s each on 16 vCPUs (AMD EPYC).", "HSE06 single point with a core hole, in VASP, from a semilocal warm-up, 6 runs (156 to 157 atoms): 1,786 to 4,105 s each on 16 vCPUs (AMD EPYC, Intel Xeon).", "PBEsol single points without a core hole and with each, in VASP, from a semilocal warm-up, 4 runs (156 to 157 atoms): 486 to 1,978 s each on 16 vCPUs (AMD EPYC).", "PBEsol single point without a core hole, in VASP, from a semilocal warm-up (156 atoms): 181 s on 16 vCPUs (Intel Xeon)."]}